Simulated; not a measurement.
{"series": "Responses to fields and strains: ZnO with 12 X on cation sites, in a cell of 48 formula units, as a film at 0% strain", "what_changes": "the element X", "about": "These values are gathered from the members' own records, and the series may have further members that aren't given here. A pair of members is compared in the methods that have both. The methods disagree on it if two put it in opposite orders, each by more than any stated margin, and it's otherwise too close to tell if one is within that margin. Signs are counted likewise. A percentage is null where the mean size is within the margin. Agreement between methods doesn't show that they're right.", "quantities": [{"quantity": "the wurtzite phase's static permittivity along c", "methods_and_checks": ["DFT, for one domain at 0 K, from structures that the learned potential PET-MAD proposed. Each functional has its own relaxations. Against measurements, the static permittivity of stress-free cells in r²SCAN+rVV10 had errors of +12 to +18% (2 values) in ZnO and its alloys."], "members": [{"member": "Be", "r²SCAN+rVV10": 9.7, "r²SCAN": 10.0, "PBEsol": 10.41, "LDA": 9.68}, {"member": "Ca", "r²SCAN+rVV10": 10.34, "r²SCAN": 10.42, "PBEsol": 11.02, "LDA": 10.49}, {"member": "Cd", "note": "Its own record lists a doubt. In PBEsol and LDA the wurtzite phase's gap is under 0.6 eV, where a functional's error in the gap can weigh heavily on the responses.", "r²SCAN+rVV10": 10.57, "r²SCAN": 10.67, "PBEsol": 12.63, "LDA": 11.8}], "agreement": {"margin": 0.05, "all methods": {"on_each_member's_sign": {"agree": 3, "disagree": 0}, "on_each_pair's_order": {"agree": 3, "disagree": 0}}, "r²SCAN against r²SCAN+rVV10": {"on_each_member's_sign": {"agree": 3, "disagree": 0}, "on_each_pair's_order": {"agree": 3, "disagree": 0}, "mean_difference": 0.16, "mean_absolute_difference_as_percent_of_the_mean_size": 1.6, "mean_absolute_difference_in_changes_between_members_as_percent_of_their_mean_size": 25.3}, "PBEsol against r²SCAN+rVV10": {"on_each_member's_sign": {"agree": 3, "disagree": 0}, "on_each_pair's_order": {"agree": 3, "disagree": 0}, "mean_difference": 1.15, "mean_absolute_difference_as_percent_of_the_mean_size": 11.3, "mean_absolute_difference_in_changes_between_members_as_percent_of_their_mean_size": 158.6}, "LDA against r²SCAN+rVV10": {"on_each_member's_sign": {"agree": 3, "disagree": 0}, "on_each_pair's_order": {"agree": 3, "disagree": 0}, "mean_difference": 0.453, "mean_absolute_difference_as_percent_of_the_mean_size": 4.6, "mean_absolute_difference_in_changes_between_members_as_percent_of_their_mean_size": 143.7}}}, {"quantity": "the wurtzite phase's e33, in C/m²", "methods_and_checks": ["DFT, for one domain at 0 K, from structures that the learned potential PET-MAD proposed. Each functional has its own relaxations. Against measurements, the constants e of stress-free cells in r²SCAN+rVV10 had errors of +9 to +43% (3 values) in ZnO and its alloys."], "members": [{"member": "Be", "r²SCAN+rVV10": 1.13, "r²SCAN": 1.01, "PBEsol": 1.06, "LDA": 1.16}, {"member": "Ca", "r²SCAN+rVV10": 1.82, "r²SCAN": 1.76, "PBEsol": 1.71, "LDA": 1.84}, {"member": "Cd", "note": "Its own record lists a doubt. In PBEsol and LDA the wurtzite phase's gap is under 0.6 eV, where a functional's error in the gap can weigh heavily on the responses.", "r²SCAN+rVV10": 1.46, "r²SCAN": 1.39, "PBEsol": 1.36, "LDA": 1.44}], "agreement": {"margin": 0.015, "all methods": {"on_each_member's_sign": {"agree": 3, "disagree": 0}, "on_each_pair's_order": {"agree": 3, "disagree": 0}}, "r²SCAN against r²SCAN+rVV10": {"on_each_member's_sign": {"agree": 3, "disagree": 0}, "on_each_pair's_order": {"agree": 3, "disagree": 0}, "mean_difference": -0.0833, "mean_absolute_difference_as_percent_of_the_mean_size": 5.7, "mean_absolute_difference_in_changes_between_members_as_percent_of_their_mean_size": 8.7}, "PBEsol against r²SCAN+rVV10": {"on_each_member's_sign": {"agree": 3, "disagree": 0}, "on_each_pair's_order": {"agree": 3, "disagree": 0}, "mean_difference": -0.0933, "mean_absolute_difference_as_percent_of_the_mean_size": 6.3, "mean_absolute_difference_in_changes_between_members_as_percent_of_their_mean_size": 5.8}, "LDA against r²SCAN+rVV10": {"on_each_member's_sign": {"agree": 3, "disagree": 0}, "on_each_pair's_order": {"agree": 3, "disagree": 0}, "mean_difference": 0.01, "mean_absolute_difference_as_percent_of_the_mean_size": 1.6, "mean_absolute_difference_in_changes_between_members_as_percent_of_their_mean_size": 7.2}}}, {"quantity": "the wurtzite phase's d33 with its plane clamped, in pm/V", "methods_and_checks": ["DFT, for one domain at 0 K, from structures that the learned potential PET-MAD proposed. Each functional has its own relaxations. Against measurements, the constants d of stress-free cells in r²SCAN+rVV10 had errors of +71 to +122% (2 values) in ZnO and its alloys."], "members": [{"member": "Be", "r²SCAN+rVV10": 4.47, "r²SCAN": 4.07, "PBEsol": 4.33, "LDA": 4.31}, {"member": "Ca", "r²SCAN+rVV10": 13.4, "r²SCAN": 12.88, "PBEsol": 12.79, "LDA": 12.85}, {"member": "Cd", "note": "Its own record lists a doubt. In PBEsol and LDA the wurtzite phase's gap is under 0.6 eV, where a functional's error in the gap can weigh heavily on the responses.", "r²SCAN+rVV10": 7.89, "r²SCAN": 7.56, "PBEsol": 7.46, "LDA": 7.19}], "agreement": {"margin": 0.05, "all methods": {"on_each_member's_sign": {"agree": 3, "disagree": 0}, "on_each_pair's_order": {"agree": 3, "disagree": 0}}, "r²SCAN against r²SCAN+rVV10": {"on_each_member's_sign": {"agree": 3, "disagree": 0}, "on_each_pair's_order": {"agree": 3, "disagree": 0}, "mean_difference": -0.417, "mean_absolute_difference_as_percent_of_the_mean_size": 4.9, "mean_absolute_difference_in_changes_between_members_as_percent_of_their_mean_size": 2.1}, "PBEsol against r²SCAN+rVV10": {"on_each_member's_sign": {"agree": 3, "disagree": 0}, "on_each_pair's_order": {"agree": 3, "disagree": 0}, "mean_difference": -0.393, "mean_absolute_difference_as_percent_of_the_mean_size": 4.6, "mean_absolute_difference_in_changes_between_members_as_percent_of_their_mean_size": 5.3}, "LDA against r²SCAN+rVV10": {"on_each_member's_sign": {"agree": 3, "disagree": 0}, "on_each_pair's_order": {"agree": 3, "disagree": 0}, "mean_difference": -0.47, "mean_absolute_difference_as_percent_of_the_mean_size": 5.5, "mean_absolute_difference_in_changes_between_members_as_percent_of_their_mean_size": 6.0}}}, {"quantity": "the wurtzite phase's thickness coupling kt², in %", "methods_and_checks": ["DFT, for one domain at 0 K, from structures that the learned potential PET-MAD proposed. Each functional has its own relaxations. This quantity wasn't checked against measurements in ZnO."], "members": [{"member": "Be", "r²SCAN+rVV10": 5.5, "r²SCAN": 4.4, "PBEsol": 4.7, "LDA": 5.5}, {"member": "Ca", "r²SCAN+rVV10": 21.1, "r²SCAN": 19.7, "PBEsol": 18.3, "LDA": 20.2}, {"member": "Cd", "note": "Its own record lists a doubt. In PBEsol and LDA the wurtzite phase's gap is under 0.6 eV, where a functional's error in the gap can weigh heavily on the responses.", "r²SCAN+rVV10": 10.9, "r²SCAN": 10.0, "PBEsol": 8.3, "LDA": 9.0}], "agreement": {"margin": 0.15, "all methods": {"on_each_member's_sign": {"agree": 3, "disagree": 0}, "on_each_pair's_order": {"agree": 3, "disagree": 0}}, "r²SCAN against r²SCAN+rVV10": {"on_each_member's_sign": {"agree": 3, "disagree": 0}, "on_each_pair's_order": {"agree": 3, "disagree": 0}, "mean_difference": -1.13, "mean_absolute_difference_as_percent_of_the_mean_size": 9.1, "mean_absolute_difference_in_changes_between_members_as_percent_of_their_mean_size": 3.2}, "PBEsol against r²SCAN+rVV10": {"on_each_member's_sign": {"agree": 3, "disagree": 0}, "on_each_pair's_order": {"agree": 3, "disagree": 0}, "mean_difference": -2.07, "mean_absolute_difference_as_percent_of_the_mean_size": 16.5, "mean_absolute_difference_in_changes_between_members_as_percent_of_their_mean_size": 12.8}, "LDA against r²SCAN+rVV10": {"on_each_member's_sign": {"agree": 3, "disagree": 0}, "on_each_pair's_order": {"agree": 3, "disagree": 0}, "mean_difference": -0.933, "mean_absolute_difference_as_percent_of_the_mean_size": 7.5, "mean_absolute_difference_in_changes_between_members_as_percent_of_their_mean_size": 12.2}}}, {"quantity": "the wurtzite phase's C33, in GPa", "methods_and_checks": ["DFT, for one domain at 0 K, from structures that the learned potential PET-MAD proposed. Each functional has its own relaxations. Against measurements, the stiffness of stress-free cells in r²SCAN+rVV10 had errors of −19 to +14% (5 values) in ZnO and its alloys."], "members": [{"member": "Be", "r²SCAN+rVV10": 252.0, "r²SCAN": 248.0, "PBEsol": 245.0, "LDA": 268.0}, {"member": "Ca", "r²SCAN+rVV10": 136.0, "r²SCAN": 136.0, "PBEsol": 134.0, "LDA": 143.0}, {"member": "Cd", "note": "Its own record lists a doubt. In PBEsol and LDA the wurtzite phase's gap is under 0.6 eV, where a functional's error in the gap can weigh heavily on the responses.", "r²SCAN+rVV10": 184.0, "r²SCAN": 184.0, "PBEsol": 182.0, "LDA": 200.0}], "agreement": {"margin": 1.5, "all methods": {"on_each_member's_sign": {"agree": 3, "disagree": 0}, "on_each_pair's_order": {"agree": 3, "disagree": 0}}, "r²SCAN against r²SCAN+rVV10": {"on_each_member's_sign": {"agree": 3, "disagree": 0}, "on_each_pair's_order": {"agree": 3, "disagree": 0}, "mean_difference": -1.33, "mean_absolute_difference_as_percent_of_the_mean_size": 0.7, "mean_absolute_difference_in_changes_between_members_as_percent_of_their_mean_size": 3.4}, "PBEsol against r²SCAN+rVV10": {"on_each_member's_sign": {"agree": 3, "disagree": 0}, "on_each_pair's_order": {"agree": 3, "disagree": 0}, "mean_difference": -3.67, "mean_absolute_difference_as_percent_of_the_mean_size": 1.9, "mean_absolute_difference_in_changes_between_members_as_percent_of_their_mean_size": 4.3}, "LDA against r²SCAN+rVV10": {"on_each_member's_sign": {"agree": 3, "disagree": 0}, "on_each_pair's_order": {"agree": 3, "disagree": 0}, "mean_difference": 13.0, "mean_absolute_difference_as_percent_of_the_mean_size": 6.8, "mean_absolute_difference_in_changes_between_members_as_percent_of_their_mean_size": 7.8}}}]}